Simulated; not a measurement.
{"what": "the Si 2p and O 1s XPS lines at a defect", "defect": "interstitial H", "place": "0.3 Å into the Si from interface 1, Si(110) under SiO₂", "stack": "SiO₂ on Si(110)", "series": ["XPS lines: interstitial H in a stack of SiO₂ on Si(110), by its depth at interface 1, Si(110) under SiO₂"], "model": "The clean cell has 231 atoms and is 10.9 × 11.5 Å in the plane. It repeats 19 Å of Si and 12 Å of amorphous SiO₂, with no vacuum. In the plane the Si has r²SCAN's lattice constant (a = 5.444 Å). The film is one small, fully bonded network of about 2.3 g/cm³, which stands in for the glass. The channel's atoms with one, two and three bonds to O number 10, 1 and 0 at interface 1, and 10, 0 and 0 at interface 2. The cell is one of 48 networks that were annealed by switching bonds under a model of springs, with six H atoms on chosen sorts of site. The learned potential PET-MAD relaxed the lowest, and r²SCAN chose among eight for a low energy, a clean gap, a small field in the channel and a usual density. The cell was aged until 47 anneals and pushes with PET-MAD proposed nothing that r²SCAN put 0.01 eV lower. r²SCAN then relaxed its atoms and its period. A real interface has many local structures, and this is only one.", "method": "XPS binding energies by ΔSCF in VASP 6.6.1, with plane waves to 420 eV and PAW potentials, in the screened hybrid HSE06, the meta-GGA r²SCAN and the GGA PBEsol, each self-consistent. A binding energy is the total energy with one core electron taken from one atom, less the ground state's, with the atoms held. The valence electrons relax about the hole. The hole is spherical and has no spin, and the other core electrons are frozen, so there are no multiplets, spin–orbit splittings, satellites or widths. The structures were relaxed beforehand in our DFT code's HSE06. The runs have the one k-point (¼, ¼, ¼). The electron leaves the cell, and the hole's periodic images are removed by this study's own solution of Komsa and Pasquarello's model, with the layers' calculated optical permittivities. That leaves a lone hole at its nearest interface, with the thick layer on each side going on for ever, and with any layer of under 8.5 Å between them as it is. No layer has free carriers. The defect has the lowest form that a search found near its site, from starts that were built by rule or proposed by learned potentials. It's named as it was built, and its bonds show what it became. Only a few of the added and near atoms have a hole. Most near ones were picked for a bond to an added atom or for the largest change of their potential in our DFT code, so they aren't typical. Each charge has the spin that a search for lower electronic states found in our DFT code, and keeps it with the hole. Of the charges that stayed at the defect, those given are up to three that HSE06 has lowest as the Fermi level crosses the gap of Si, with the one at its top, and the neutral one of a bare O vacancy. None under −4 was tried, and those over +4 only for some impurities and added protons. The defect's own images are removed by that model too, with static permittivities, and its cell is lined up with the clean stack at the far atoms. The PAW files are H, O and Si_GW. VASP's warning from BRMIX comes once, as a charged cell's run starts from neutral atoms' densities, and is harmless there. Where mixing didn't settle, a run went on by direct minimisation, and any error from FEXCP is that first try's.", "known_errors": "Against measurements, this study's HSE06 values (r²SCAN's at metals) were off on average by 0.32 eV (28.4%) in 55 shifts of atoms at interfaces or defects (with the right sign in 50 of the 51 of 0.3 eV or more), 0.33 eV (12.1%) in 16 shifts between layers (with the right sign in 16 of the 16 of 0.3 eV or more) and 0.42 eV (42% of a typical shift of 1 eV) in 38 lines counted from another element's or from a metal's Fermi level. Our marks are 25% with nine right signs in ten for each of the first two groups, and 0.5 eV for the third. By those, the first misses. Without GeO₂'s values, whose miss led us to change Ge's PAW file, the first group was 0.29 eV (26.6%) off, and the first misses. 49 more measured values have no calculated one. A measured peak's assignment to a bonding is itself often inferred, and some were measured on another shell, as Ga's and Ge's 3d. Of the shifts in the first two groups, Si's 36 were 0.20 eV (10.8%) off; O's 12 were 0.50 eV (32.1%) off. As a test of the frozen core, HSE06's shifts between gas molecules were set against all-electron ΔSCF in PySCF: Si 2p was, on average over 5 shifts, 0.26 eV (12%) too large; O 1s was, on average over 15 shifts, 0.02 eV (1%) off. In r²SCAN, a cell of twice the area moved six shifts in three clean stacks by up to 0.04 eV (4% of a shift of 1 eV), and a 4 × 4 mesh of k-points by up to 0.01. A shift between two layers includes this model's interface dipole. Its error can only be judged from the band offsets, which have the functional's own error too. In our DFT code's HSE06 its barrier for holes from Si into amorphous SiO₂, as a mean over its interfaces, is 0.91 eV (20%) under the median of 4 laboratories' measurements. Over this study's defects the size checks average 0.02, 0.03 and 0.07 eV at charges 0, ±1 and ±2 (about 9, 3 and 6% of the initial-state changes), though far-reaching forms have none. At ±3 and ±4, where few have one, the correction for the defect's images averages 0.4 eV (25%). No higher charge has one, so those are the least sure. ", "conventions": "A shift is positive where the binding energy is higher, and counts from a layer's mean line in the clean stack: Si 2p from that of the Si and O 1s from that of the amorphous SiO₂. A mean line is that of the layer's regular inner atoms, with their mean initial state and the mean screening of up to three of them. A shift's initial-state part is that of the core's Kohn–Sham level in the ground state, and its final-state part is the rest, which comes from how the hole is screened. Each binding energy is calculated as a difference from the same line in a gas, and put on an absolute scale by the measured Si 2p at 107.3 eV in SiH₄ (as given in Ozaki, arXiv:1607.05544, 2016) and O 1s at 539.9 eV in H₂O (as given in Huang, J. Chem. Theory Comput., 20, 7990, 2024). A shift uses no measured value. The valence edge of Si is its bulk's, at the layer's middle in the clean stack, in each functional's own bands, and a crystal's includes spin–orbit coupling. Its distance from this cell's last filled level is our DFT code's, with r²SCAN's for PBEsol. A measurement from the Fermi level is higher by that level's height over the edge. An IAO charge is an atom's charge in our DFT code's intrinsic atomic orbitals, in HSE06, without the hole. Atoms keep their numbers in the clean stack. A depth counts from the plane that divides two layers, which an interface's own atoms can lie on either side of. Both interfaces are Si(110) under SiO₂. Added atoms follow the last. A change is an atom's binding energy with the defect, less its own in the clean stack. Places in Å count from the defect's centre, with z across the layers. A size check is what a cell of twice the area, relaxed again, would add to a line's initial-state part, going by the potential at that atom in our DFT code's HSE06. The values don't include it.", "mean_lines_of_the_clean_stack": [{"line": "Si 2p", "layer": "Si", "inner_atoms": 72, "of_which_a_hole_counts_in_the_mean": 1, "shift_eV": "the zero", "Si 2p binding energy from the valence edge of Si, eV": {"HSE06": 99.14, "r²SCAN": 99.28, "PBEsol": 99.59}, "standard_deviation_of_their_initial_state_shifts_in_PBEsol_eV": 0.04, "slope_of_the_layer's_initial_state_shifts_along_z_in_PBEsol_eV_per_nm": 0.02, "part of the line that is screening by the other layers, in the continuum model, eV": 0.02}, {"line": "Si 2p", "layer": "amorphous SiO₂", "inner_atoms": 17, "of_which_a_hole_counts_in_the_mean": 3, "shift_eV": {"HSE06": 3.9, "r²SCAN": 4.02, "PBEsol": 3.65}, "Si 2p binding energy from the valence edge of Si, eV": {"HSE06": 103.04, "r²SCAN": 103.3, "PBEsol": 103.24}, "standard_deviation_of_their_initial_state_shifts_in_PBEsol_eV": 0.13, "slope_of_the_layer's_initial_state_shifts_along_z_in_PBEsol_eV_per_nm": 0.04, "part of the line that is screening by the other layers, in the continuum model, eV": -0.26}, {"line": "O 1s", "layer": "amorphous SiO₂", "inner_atoms": 34, "of_which_a_hole_counts_in_the_mean": 3, "shift_eV": "the zero", "O 1s binding energy from the valence edge of Si, eV": {"HSE06": 532.06, "r²SCAN": 532.38, "PBEsol": 532.55}, "standard_deviation_of_their_initial_state_shifts_in_PBEsol_eV": 0.11, "slope_of_the_layer's_initial_state_shifts_along_z_in_PBEsol_eV_per_nm": 0.04, "part of the line that is screening by the other layers, in the continuum model, eV": -0.22}], "the_same_atoms_in_the_clean_stack": [{"atom": "Si117", "place": "1.1 Å into the Si from interface 1", "bonds_angstrom": {"O205": 1.654, "Si106": 2.314, "Si119": 2.342, "Si113": 2.349}, "iao_charge": 0.53, "Si 2p shift, eV": {"HSE06": 0.68, "r²SCAN": 0.7, "PBEsol": 0.61}, "parts_of_PBEsol's_shift_eV": {"initial_state": 0.23, "final_state": 0.38}}, {"atom": "Si115", "place": "0.8 Å into the Si from interface 1", "bonds_angstrom": {"O227": 1.659, "Si111": 2.344, "Si104": 2.384, "Si116": 2.414}, "iao_charge": 0.5, "Si 2p shift, eV": {"HSE06": 1.01, "r²SCAN": 1.01, "PBEsol": 0.89}, "parts_of_PBEsol's_shift_eV": {"initial_state": 0.54, "final_state": 0.35}}, {"atom": "O205", "place": "0.2 Å into the amorphous SiO₂ from interface 1", "bonds_angstrom": {"Si137": 1.62, "Si117": 1.654}, "bond_angles_degrees": [136], "iao_charge": -0.91, "O 1s shift, eV": {"HSE06": -1.09, "r²SCAN": -1.09, "PBEsol": -1.1}, "parts_of_PBEsol's_shift_eV": {"initial_state": -0.01, "final_state": -1.09}}], "with_the_defect": [{"charge": "+1", "net_spin_moment_mu_B": 0, "Fermi levels at which our DFT code's HSE06 has it lowest of the charges that stayed at the defect, in eV over the valence edge of Si where that layer comes nearest, in a gap of 1.13 eV": [0.0, 0.93], "place": "0.1 Å into the amorphous SiO₂ from interface 1", "new_bonds_angstrom": {"Si117–H232": 1.48, "Si119–O205": 1.81}, "broken_bonds_angstrom": {"Si117–Si119": 3.14}, "atoms_with_a_hole": [{"atom": "Si117", "which": "bonded to the added H", "place": "1.0 Å into the Si from interface 1", "bonds_angstrom": {"H232": 1.479, "O205": 1.766, "Si106": 2.29, "Si113": 2.299}, "iao_charge": 0.53, "Si 2p shift, eV": {"HSE06": 1.65, "r²SCAN": 1.64, "PBEsol": 1.39}, "parts_of_PBEsol's_shift_eV": {"initial_state": 0.93, "final_state": 0.46}, "change_eV": {"HSE06": 0.97, "r²SCAN": 0.94, "PBEsol": 0.79}, "parts_of_PBEsol's_change_eV": {"initial_state": 0.7, "final_state": 0.09}, "size_check_eV": 0.03}, {"atom": "Si115", "which": "5.3 Å from the defect's centre", "place": "0.7 Å into the Si from interface 1", "bonds_angstrom": {"O227": 1.655, "Si111": 2.344, "Si104": 2.389, "Si116": 2.396}, "iao_charge": 0.51, "Si 2p shift, eV": {"HSE06": 1.27, "r²SCAN": 1.26, "PBEsol": 1.1}, "parts_of_PBEsol's_shift_eV": {"initial_state": 0.76, "final_state": 0.34}, "change_eV": {"HSE06": 0.26, "r²SCAN": 0.24, "PBEsol": 0.2}, "parts_of_PBEsol's_change_eV": {"initial_state": 0.22, "final_state": -0.02}, "size_check_eV": -0.02}, {"atom": "O205", "which": "2.5 Å from the defect's centre", "place": "0.4 Å into the Si from interface 1", "bonds_angstrom": {"Si137": 1.755, "Si117": 1.766, "Si119": 1.813}, "bond_angles_degrees": [117, 120, 123], "iao_charge": -0.82, "O 1s shift, eV": {"HSE06": 1.18, "r²SCAN": 1.11, "PBEsol": 0.95}, "parts_of_PBEsol's_shift_eV": {"initial_state": 2.36, "final_state": -1.41}, "change_eV": {"HSE06": 2.27, "r²SCAN": 2.2, "PBEsol": 2.05}, "parts_of_PBEsol's_change_eV": {"initial_state": 2.37, "final_state": -0.32}, "size_check_eV": 0.02}], "near_atoms_angstrom": {"H232": [0.0, 0.0, 0.0], "Si117": [0.95, -0.41, -1.06], "O176": [-2.08, 0.84, 0.65], "O205": [1.33, -2.03, -0.46], "H123": [1.74, 1.1, 1.91], "O179": [-1.32, -2.5, 0.16], "Si137": [0.18, -2.87, 0.56], "Si113": [2.67, 1.11, -0.99], "Si106": [-0.13, -0.7, -3.06], "O166": [0.58, -2.4, 2.01], "Si116": [-2.88, 1.13, -0.78], "O193": [0.44, 3.2, 0.37], "Si142": [-2.02, 1.36, 2.18], "O175": [-1.11, 0.39, 3.12], "Si108": [-1.51, 1.2, -2.81], "Si118": [1.29, 3.03, -1.03], "Si122": [3.08, 1.06, 1.31], "Si115": [-4.12, 3.17, -0.79]}, "PBEsol's initial-state changes of the near atoms' lines, with no hole, eV": {"Si117 2p": 0.7, "O176 1s": 0.3, "O205 1s": 2.37, "O179 1s": 0.91, "Si137 2p": 1.19, "Si113 2p": 0.39, "Si106 2p": 0.34, "O166 1s": 0.86, "Si116 2p": 0.29, "O193 1s": 0.35, "Si142 2p": 0.24, "O175 1s": 0.28, "Si108 2p": 0.27, "Si118 2p": 0.36, "Si122 2p": 0.44}}, {"charge": "−1", "net_spin_moment_mu_B": 0, "Fermi levels at which our DFT code's HSE06 has it lowest of the charges that stayed at the defect, in eV over the valence edge of Si where that layer comes nearest, in a gap of 1.13 eV": [0.93, 1.13], "place": "0.3 Å into the Si from interface 1", "new_bonds_angstrom": {"Si115–H232": 1.55}, "atoms_with_a_hole": [{"atom": "Si117", "which": "4.9 Å from the defect's centre", "place": "1.1 Å into the Si from interface 1", "bonds_angstrom": {"O205": 1.657, "Si106": 2.317, "Si119": 2.339, "Si113": 2.355}, "iao_charge": 0.52, "Si 2p shift, eV": {"HSE06": 0.39, "r²SCAN": 0.43, "PBEsol": 0.38}, "parts_of_PBEsol's_shift_eV": {"initial_state": 0.0, "final_state": 0.38}, "change_eV": {"HSE06": -0.29, "r²SCAN": -0.28, "PBEsol": -0.23}, "parts_of_PBEsol's_change_eV": {"initial_state": -0.23, "final_state": 0.0}, "size_check_eV": 0.0}, {"atom": "Si115", "which": "bonded to the added H", "place": "0.6 Å into the Si from interface 1", "bonds_angstrom": {"H232": 1.55, "O227": 1.726, "Si104": 2.409, "Si116": 2.419, "Si111": 2.457}, "iao_charge": 0.47, "Si 2p shift, eV": {"HSE06": 0.15, "r²SCAN": 0.18, "PBEsol": 0.13}, "parts_of_PBEsol's_shift_eV": {"initial_state": -0.22, "final_state": 0.35}, "change_eV": {"HSE06": -0.86, "r²SCAN": -0.83, "PBEsol": -0.77}, "parts_of_PBEsol's_change_eV": {"initial_state": -0.76, "final_state": -0.01}, "size_check_eV": 0.0}, {"atom": "O205", "which": "5.9 Å from the defect's centre", "place": "0.2 Å into the amorphous SiO₂ from interface 1", "bonds_angstrom": {"Si137": 1.619, "Si117": 1.657}, "bond_angles_degrees": [136], "iao_charge": -0.91, "O 1s shift, eV": {"HSE06": -1.32, "r²SCAN": -1.31, "PBEsol": -1.27}, "parts_of_PBEsol's_shift_eV": {"initial_state": -0.19, "final_state": -1.08}, "change_eV": {"HSE06": -0.23, "r²SCAN": -0.22, "PBEsol": -0.18}, "parts_of_PBEsol's_change_eV": {"initial_state": -0.18, "final_state": 0.0}, "size_check_eV": -0.02}], "near_atoms_angstrom": {"H232": [0.0, 0.0, 0.0], "Si115": [1.11, 1.05, -0.27], "O227": [0.61, 1.91, 1.13], "O228": [-1.5, 0.57, 2.11], "Si104": [0.11, 1.14, -2.46], "Si116": [2.66, -0.8, -0.48], "Si154": [-0.86, 2.03, 1.79], "Si122": [-2.26, -0.77, 1.63], "Si105": [-1.31, -0.75, -2.49], "Si113": [-2.82, -0.76, -0.64], "O226": [0.57, -2.92, 0.7], "Si114": [1.46, -2.79, -0.68], "O189": [-1.49, -2.13, 2.1], "O197": [-1.8, 2.91, 0.8], "Si103": [0.1, -2.67, -2.59], "O176": [3.47, -1.08, 0.96], "O171": [2.02, -0.5, 3.16], "Si117": [-4.0, -2.79, -0.84], "O205": [-4.91, -3.23, 0.47]}, "PBEsol's initial-state changes of the near atoms' lines, with no hole, eV": {"Si115 2p": -0.76, "O227 1s": -0.87, "O228 1s": -0.35, "Si104 2p": -0.57, "Si116 2p": -0.57, "Si154 2p": -0.54, "Si122 2p": -0.34, "Si105 2p": -0.39, "Si113 2p": -0.27, "O226 1s": -0.35, "Si114 2p": -0.4, "O189 1s": -0.33, "O197 1s": -0.34, "Si103 2p": -0.29, "O176 1s": -0.35, "O171 1s": -0.24}}], "agreement_of_the_functionals_on_the_changes": {"margin": 0.1, "all methods": {"on_each_atom's_sign": {"agree": 6, "disagree": 0}, "on_each_pair's_order": {"agree": 14, "disagree": 0, "too_close_to_tell": 1}}, "r²SCAN against HSE06": {"on_each_atom's_sign": {"agree": 6, "disagree": 0}, "on_each_pair's_order": {"agree": 14, "disagree": 0, "too_close_to_tell": 1}, "mean_difference": -0.0117, "mean_absolute_difference_as_percent_of_the_mean_size": 3.5, "mean_absolute_difference_in_changes_between_atoms_as_percent_of_their_mean_size": 3.3}, "PBEsol against HSE06": {"on_each_atom's_sign": {"agree": 6, "disagree": 0}, "on_each_pair's_order": {"agree": 14, "disagree": 0, "too_close_to_tell": 1}, "mean_difference": -0.0433, "mean_absolute_difference_as_percent_of_the_mean_size": 13.5, "mean_absolute_difference_in_changes_between_atoms_as_percent_of_their_mean_size": 11.9}}, "median minutes for one hole on 32 CPUs, with each functional starting from the last one's orbitals": {"PBEsol": 3.1, "r²SCAN": 4.0, "HSE06": 13.3}, "run_times": ["single points of the ground state in VASP, in PBEsol, then r²SCAN, then HSE06, 3 runs (231 to 232 atoms): 1,434 to 2,142 s each on 32 vCPUs (AMD EPYC).", "single points with a core hole in VASP, in PBEsol, then r²SCAN, then HSE06, 16 runs (231 to 232 atoms): 803 to 1,597 s each on 32 vCPUs (AMD EPYC, Intel Xeon)."]}